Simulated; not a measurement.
{"formula": "SmCu2O4", "space_group": "C2/c", "property": "magnetic ground state among collinear orders", "method": {"name": "r²SCAN", "program": "our DFT code", "known_error": "On insulators without a U in our tests, it told rightly whether a magnet has a net moment or is an antiferromagnet in 124 of 135, missed measured ordered moments by 0.4 μB on average, and gave an order to 9 of 22 that really have none. Its competing phases and elements may have used any of our builds. Put on one zero, their energies agreed within 0.13 meV per atom in nine of ten, but about one magnetic run in fifty ended in another state."}, "notes": ["The moments are spins alone, and a site's is that within a sphere whose radius is about 0.4 of its atom's shortest bond.", "A label such as Cu1 counts that element's sites, in the structure's order.", "Sm is calculated as trivalent, with its 4f electrons held in the core, so their moment and levels are left out. Its PAW file is pslibrary's, regenerated with an added f projector that was set by agreement with VASP.", "Sm's empty 4f level may really lie below the conduction band, and narrow the gap."], "caution": "Some of these results are doubtful; see the notes after them.", "structure": {"cell": {"a": 7.978, "b": 9.636, "c": 5.692, "beta": 133.78}, "sites": [["Sm", "4e", 0, 0.3755, 0.25], ["Cu", "4a", 0, 0, 0], ["Cu", "4c", 0.25, 0.25, 0], ["O", "8f", 0.1516, 0.1777, 0.1869], ["O", "8f", 0.2168, 0.4242, 0.1031]], "relaxed_in": "r²SCAN", "starting_structure": "a calculated one from the Materials Project"}, "values": {"magnetic_order_without_4f_moments": "antiferromagnetic", "kind_of_order_is_decided_in_this_method": true, "net_moment_without_4f_moments_μB_per_formula_unit": 0.0, "site_moments_without_4f_moments_μB": {"Cu1": [0.57, -0.57], "O1": [0.07, -0.07], "O2": [0.07, -0.07]}, "list_of_orders": [{"order": "the ground state's order (spins opposed in all of the Cu1–Cu1 pairs at 2.85 Å, all at 5.61 Å and none at 5.76 Å)", "energy_meV_per_magnetic_atom": -2.5}, {"order": "parallel spins", "energy_meV_per_magnetic_atom": 0}, {"order": "spins opposed in all of the Cu1–Cu1 pairs at 2.85 Å, none at 5.61 Å and none at 5.76 Å", "energy_meV_per_magnetic_atom": 0.4}, {"order": "spins opposed in half of the Cu1–Cu1 pairs at 2.85 Å, none at 5.61 Å and none at 5.76 Å", "energy_meV_per_magnetic_atom": 0.5}]}, "ground_state": {"method": "r²SCAN", "program": "our DFT code", "energy_above_hull_meV_per_atom": 0}, "notes_on_the_results": {"notes": ["By their coarse meshes of k-points, the list's energies can be several meV off.", "An estimate puts this formula's other structure higher. It rests on a stored DFT result in VASP's r²SCAN, shifted by a fit to the scale of our DFT code's r²SCAN. Only the shift depends on a structure that a learned potential relaxed.", "Spins are opposed in all of the Cu1–Cu1 pairs at 2.85 Å. The spins form alternating (1 1 −1) layers, 2.4 Å apart.", "This is the lowest state found from 14 collinear starts. The list's distances and energies, per magnetic atom, are from rougher runs with fewer k-points, on the structure relaxed from parallel spins. With the two compared states relaxed and with the full k-points, this state lies 2.6 meV per magnetic atom below parallel spins. The list leaves out further states, from +0.9 up. In the list, the state at 0 is a metal. The atoms that count as magnetic here are half of the Cu.", "Without a U, the gap in r²SCAN of a compound with moments on an open d shell can be several times too narrow."]}}